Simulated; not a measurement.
{"property": "how strain changes a hop's barrier", "host": "wurtzite AlN", "formula": "AlN", "defect": "an interstitial Au", "symbol": "Au_i", "method": "Plane-wave PAW DFT, in a supercell of 160 sites with one k-point away from Γ, Gaussian smearing of 0.01 eV and no symmetry, at 0 K and without vibrations, dispersion or spin–orbit coupling. The starts are the lowest form and the highest saddle of the lowest path for long-range travel that a search with elastic bands had found in r²SCAN, without strain and with an older build. r²SCAN relaxed the atoms to 0.005 eV/Å without strain, and to 0.01 at each strain of the series. The saddle, to twice those forces, came from a minimum-mode search that tested its curvature and order once but not its ends, and was mostly followed by relaxations across that mode and our own Newton steps along it. HSE06 and PBEsol each moved the atoms again, without strain. Each method has its own lattice and elastic constants, and its cutoff's middle is 570 eV in r²SCAN, 510 eV in HSE06 and 510 eV in PBEsol. Each relaxed cell was searched for lower electronic states. A strained one starts from the unstrained structure and magnetic order, so another form may come lower under strain. Dipoles come from the stress less the perfect supercell's, averaged over the defect's own symmetry. Charged formation energies have Kumagai and Oba's correction, with r²SCAN's static permittivity and its slope in the strain. Their dipoles take the band edge's own slope, in place of the program's estimated offset. A barrier is a plain difference of energies.", "known_error": "This kind missed its check against measurements. The main methods missed five measured migration volumes, all small, by 93% of their mean size on average. Only one was in a host with a gap, germanium, where r²SCAN has the right sign but over twice the size. No saddle's anisotropy was checked. A migration volume can depend on the supercell's size, mostly in oxides and Ge. In r²SCAN a larger supercell changed 13 of 77 migration volumes by over 10% and 0.5 Å³, with a median of 19% among those. Ten of them were among the 32 in oxides, and two among the five in Ge.", "definitions": "Strain and stress are positive in tension. The conventional cell's a lies along x and its b in the plane of x and y, and tensors are listed as xx, yy, zz, yz, xz and xy. The elastic dipole is minus the formation energy's slope in the strain, with the atoms' chemical potentials fixed. The relaxation volume is that energy's slope in the pressure, where 1 Å³ is 6.24 meV/GPa. It's the crystal's change of volume at a fixed number of sites. An atom's listed neighbours are only its nearest, and may leave out bonds that are over about a tenth longer. A charged defect's values depend on where its electrons go, and have the Fermi level tied to the valence band's top unless they name the conduction band. Where a strain splits either edge, dipoles and slopes take its mean. The barrier is the saddle's energy over the lowest form's, which needn't lie beside it, and leaves out the defect's formation. The migration dipole is the saddle's less the mean over the lowest form's orientations, and a positive migration volume means that pressure raises the barrier. Under biaxial strain the crystal is a film on the named plane with a free face, and under uniaxial stress a bar along the named direction with free sides, both by linear elasticity. Slopes are for the printed orientation under each equivalent plane or direction. The series takes at each sign the one that lowers the energy most, as if the defect could turn, and does so for the form and the saddle separately, so it gives the easiest copy of this hop, which needn't be enough for long-range travel. The barrier's slopes hold only while a strain splits the lowest form's orientations by less than kT.", "notes": ["Another form lay within 0.15 eV of the lowest, and could fall below it under strain.", "This charge needn't be the stable one at a given Fermi level.", "Without strain, one such path runs only within one plane, or any equivalent one, and the search found none as low that spreads further."], "host_crystal": {"space_group": "P6_3mc", "a_b_c_Å": {"r²SCAN": [3.107, 3.107, 4.979], "HSE06": [3.105, 3.105, 4.968], "PBEsol": [3.113, 3.113, 4.982]}, "volume_per_atom_Å3": {"r²SCAN": 10.41, "HSE06": 10.37, "PBEsol": 10.45}, "bulk_modulus_GPa": {"r²SCAN": 210, "HSE06": 212, "PBEsol": 200}, "elastic_constants_in_r²SCAN_GPa": {"C11": 407, "C12": 137, "C13": 105, "C33": 383, "C44": 123, "C66": 135}, "band_gap_eV": {"r²SCAN": 4.91, "HSE06": 5.62, "PBEsol": 4.11}, "gap_under_pressure_meV_per_GPa": {"r²SCAN": 42.1, "HSE06": 43.7, "PBEsol": 41.2}}, "lowest_form": {"charge": -1, "net_spin_μB": 0, "structure_in_r²SCAN": {"point_group_within_0.1_Å": "m", "in_words": "One Au lies between the sites, with 1 N at 2.11 Å, 1 Al at 2.20 Å, 2 Al at 2.38 Å and 2 Al at 2.56 Å. One Al lies between the sites, with 4 N at 1.91 to 2.03 Å, 1 Au at 2.20 Å and 3 Al at 2.56 to 2.60 Å. One N lies between the sites, with 4 Al at 1.80 to 1.95 Å and 1 Au at 2.11 Å. A site of Al, which in the perfect crystal has 4 neighbours at a mean 1.89 Å, is empty, with 1 N at 2.00 Å and 2 N at 2.23 Å from its middle. A site of N, which in the perfect crystal has 4 neighbours at a mean 1.89 Å, is empty, with 3 Al at 2.03 to 2.08 Å from its middle. The host's other largest moves are N by 0.43 Å, N by 0.42 Å and Al by 0.31 Å.", "nearest_atoms_Å": ["Al 0.09 -0.04 -2.00", "N 0.20 -0.12 1.99", "Au -0.56 0.32 0.07", "Al 1.75 -1.01 1.71", "N 1.72 -1.00 -1.76", "Al 0.15 -0.09 3.89", "Al 0.17 1.82 1.78", "Al -1.49 -1.06 1.77", "N 0.22 1.94 -1.93", "N -1.57 -1.17 -1.92", "N 0.13 -0.08 -4.03", "Al -1.36 2.50 -0.98", "Al 1.80 -1.05 -3.62", "Al -2.85 -0.07 -0.99", "Al -1.55 -1.08 -3.72", "Al 0.16 1.89 -3.73"]}, "Bader_charges_and_volumes_in_r²SCAN": "Au -1.24 e and 21.7 Å³; Al +2.48 e and 3.5 Å³; N -2.26 e and 13.8 Å³; the perfect host's Al +2.50 e and 3.7 Å³; the perfect host's N -2.50 e and 17.1 Å³", "elastic_dipole_eV": {"r²SCAN": [28.2, 30.1, 38.2, 0.8, -1.3, 1.7], "HSE06": [27.3, 29.6, 38.7, 0.8, -1.3, 2.0], "PBEsol": [25.9, 27.8, 35.2, 0.8, -1.4, 1.6]}, "relaxation_volume_Å3": {"r²SCAN": 24.9, "HSE06": 24.4, "PBEsol": 24.0}, "relaxation_volume_with_the_Fermi_level_at_the_conduction_band_Å3": {"r²SCAN": 18.1, "HSE06": 17.4, "PBEsol": 17.4}}, "saddle": {"charge": -1, "net_spin_μB": 0, "structure_in_r²SCAN": {"point_group_within_0.1_Å": "1", "in_words": "One Au lies between the sites, with 1 N at 2.15 Å, 5 Al at 2.26 to 2.56 Å, 1 N at 2.35 Å, 1 N at 2.57 Å and 1 Al at 2.78 Å. One N lies between the sites, with 4 Al at 1.80 to 2.02 Å and 1 Au at 2.15 Å. A site of N, which in the perfect crystal has 4 neighbours at a mean 1.89 Å, is empty, with 2 Al at 2.01 to 2.02 Å, 1 Al at 2.21 Å and 1 Al at 2.62 Å from its middle. The host's other largest moves are Al by 0.72 Å, N by 0.63 Å, Al by 0.49 Å and N by 0.48 Å.", "nearest_atoms_Å": ["N 0.36 0.30 0.88", "Au -0.65 -0.60 -0.80", "Al 1.90 1.22 0.68", "Al -1.31 1.24 0.73", "Al 0.43 -1.65 0.95", "Al 0.31 0.33 2.89", "Al 0.23 0.26 -2.70", "Al -1.24 -2.26 -2.36", "N -1.25 -2.44 0.55", "Al -2.76 0.26 -1.97", "N -2.90 0.33 0.02", "N 0.45 -1.65 -2.99", "Al -2.84 -1.48 0.66"]}, "Bader_charges_and_volumes_in_r²SCAN": "Au -1.35 e and 22.0 Å³; N -2.25 e and 14.4 Å³", "elastic_dipole_eV": {"r²SCAN": [33.9, 30.3, 42.8, -1.9, 0.6, -2.2], "HSE06": [33.2, 30.2, 43.1, -1.9, 0.6, -2.2], "PBEsol": [32.0, 29.1, 38.7, -1.7, 0.6, -1.9]}, "relaxation_volume_Å3": {"r²SCAN": 27.6, "HSE06": 27.2, "PBEsol": 26.9}, "relaxation_volume_with_the_Fermi_level_at_the_conduction_band_Å3": {"r²SCAN": 20.9, "HSE06": 20.2, "PBEsol": 20.3}}, "hop": {"largest_moves_between_its_ends": "Au by (-0.3, -0.8, 0.1) Å", "barrier_eV": {"r²SCAN": 0.51, "HSE06": 0.48, "PBEsol": 0.49}, "migration_dipole_eV": {"r²SCAN": [4.8, 1.2, 4.6, -1.9, 0.6, -2.2], "HSE06": [4.8, 1.7, 4.4, -1.9, 0.6, -2.2], "PBEsol": [5.1, 2.2, 3.5, -1.7, 0.6, -1.9]}, "migration_volume_Å3": {"r²SCAN": 2.7, "HSE06": 2.8, "PBEsol": 2.9}, "slopes_of_the_barrier": {"meV_per_%_of_biaxial_strain": {"(0 0 1)": {"r²SCAN": -34, "HSE06": -39, "PBEsol": -52}}, "meV_per_%_of_strain_under_uniaxial_stress": {"[1 0 0]": {"r²SCAN": -35, "HSE06": -34, "PBEsol": -37}, "[1 1 0]": {"r²SCAN": 24, "HSE06": 21, "PBEsol": 13}, "[0 1 0]": {"r²SCAN": -25, "HSE06": -29, "PBEsol": -31}}}, "classical_rates_with_an_assumed_prefactor_of_1e13_per_s": {"at_400_°C": {"log10_of_hops_per_s": {"r²SCAN": 9.2, "HSE06": 9.4, "PBEsol": 9.4}, "factor_at_1_GPa_of_pressure": {"r²SCAN": 0.74, "HSE06": 0.74, "PBEsol": 0.73}, "range_of_the_methods_in_decades": 0.2}, "at_1000_°C": {"log10_of_hops_per_s": {"r²SCAN": 11.0, "HSE06": 11.1, "PBEsol": 11.1}, "factor_at_1_GPa_of_pressure": {"r²SCAN": 0.86, "HSE06": 0.85, "PBEsol": 0.85}, "range_of_the_methods_in_decades": 0.1}}}, "agreement_of_the_methods": "Each of the defect's volumes and slopes has 3 methods. Of the 9 that aren't close to zero, they agree on every sign, and their range is a median 6% of the largest size.", "series_in_r²SCAN": {"hydrostatic_pressure": {"volume_change_%": [-1.5, 0.0, 1.5], "pressure_GPa": [3.24, 0.0, -3.05], "lowest_form": {"mean_distance_from_Au_to_its_1_nearest_N_Å": [2.095, 2.106, 2.117]}, "saddle": {"mean_distance_from_Au_to_its_2_nearest_N_Å": [2.244, 2.253, 2.262]}, "barrier_eV": [0.568, 0.513, 0.461]}, "biaxial_strain_on_(0 0 1)": {"strain_%": [-2.0, -1.0, 0.0, 1.0, 2.0], "stress_GPa": [-10.58, -5.08, 0.0, 4.68, 8.97], "volume_change_per_unit_strain": 1.45, "lowest_form": {"mean_distance_from_Au_to_its_1_nearest_N_Å": [2.082, 2.092, 2.106, 2.122, 2.139]}, "saddle": {"mean_distance_from_Au_to_its_2_nearest_N_Å": [2.209, 2.229, 2.253, 2.281, 2.313]}, "barrier_eV": [0.581, 0.547, 0.513, 0.479, 0.445]}, "uniaxial_stress_along_[1 0 0]_unless_another_is_named": {"strain_%": [-1.0, 0.0, 1.0], "stress_GPa": [-3.56, 0.0, 3.39], "volume_change_per_unit_strain": 0.52, "lowest_form": {"direction": ["[1 0 0]", null, "[1 1 0]"], "mean_distance_from_Au_to_its_1_nearest_N_Å": [2.097, 2.106, 2.103]}, "saddle": {"direction": ["[1 1 0]", null, "[1 0 0]"], "mean_distance_from_Au_to_its_2_nearest_N_Å": [2.24, 2.253, 2.262]}, "barrier_eV": [0.506, 0.513, 0.5]}}, "run_times": ["r²SCAN relaxation and search for lower states of the perfect supercell, in the DFT code (160 atoms): 79 s on 8 vCPUs (AMD EPYC).", "r²SCAN relaxation and search for lower states, in the DFT code (161 atoms): 337 s on 8 vCPUs (Intel Xeon).", "r²SCAN relaxations and searches for lower states under strain of the perfect supercell, in the DFT code, 4 runs (160 atoms): 119 to 241 s each on 8 vCPUs (AMD EPYC).", "r²SCAN relaxations and searches for lower states under strain, in the DFT code (161 atoms): 770 s on 8 vCPUs (AMD EPYC).", "r²SCAN saddle search and search for lower states, in the DFT code (161 atoms): 1,412 s on 8 vCPUs (Intel Xeon).", "r²SCAN saddle searches and searches for lower states under strain, in the DFT code (161 atoms): 2,768 s on 8 vCPUs (Intel Xeon).", "HSE06 relaxation and search for lower states of the perfect supercell, in the DFT code (160 atoms): 27 s on one H200.", "HSE06 relaxation and search for lower states, in the DFT code (161 atoms): 29 s on one H200.", "HSE06 saddle search and search for lower states, in the DFT code (161 atoms): 28 s on one H200.", "PBEsol relaxation and search for lower states of the perfect supercell, in the DFT code (160 atoms): 36 s on 8 vCPUs (AMD EPYC).", "PBEsol relaxation and search for lower states, in the DFT code (161 atoms): 58 s on 8 vCPUs (AMD EPYC).", "PBEsol saddle search and search for lower states, in the DFT code (161 atoms): 57 s on 8 vCPUs (AMD EPYC)."]}